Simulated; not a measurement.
{"formula": "YN", "space_group": "P6_3/mmc", "property": "electric field gradients and quadrupole couplings", "method": {"name": "r²SCAN", "program": "dft", "known_error": "In our tests on 74 crystals, 83 quadrupole couplings of various elements lay typically 10% from the measured ones, and within 25% four times in five, though small ones can be far off."}, "notes": ["The gradients are for atoms at rest. Vzz is the tensor's principal value of largest size. A coupling is the size of eQVzz/h, for the isotope's tabulated quadrupole moment Q (Stone, IAEA, INDC(NDS)-0833, 2021).", "The remaining notes are on the crystal's structure and ground state.", "The gap in r²SCAN is typically 20 to 30% too narrow, by our tests."], "structure": {"cell": {"a": 4.019, "c": 4.904}, "sites": [["Y", "2c", "1/3", "2/3", 0.25], ["N", "2d", "1/3", "2/3", 0.75]], "relaxed_in": "r²SCAN", "starting_structure": "a calculated one from the Materials Project"}, "values": {"sites": {"Y": {"Vzz_1e21_V_per_m2": -2.34, "asymmetry": 0.0}, "N": {"Vzz_1e21_V_per_m2": -0.4, "asymmetry": 0.0, "Vzz_axis": "along c (towards a neighbouring Y)", "isotope": "14N", "quadrupole_coupling_size_MHz": 0.2, "highest_NQR_line_MHz": 0.15}}}, "ground_state": {"method": "r²SCAN", "program": "dft", "energy_above_hull_meV_per_atom": 105, "magnetic_order": "none"}, "notes_on_the_results": {"notes": ["By Löwdin's projections, N's p orbital along the axis of Vzz holds 1.45 electrons, and the two across it 1.43 each on average. These counts move charge from anions to cations, so they compare only between sites with like neighbours, and to about 0.03 electron. In our tests an imbalance of under 0.2 electron followed the gradient poorly.", "The remaining notes are on the crystal's structure and ground state.", "The crystal lies 105 meV per atom above another structure of this formula, a measured one (COD 1538753) in space group Fm-3m."]}, "run_times": {"this_property": ["r²SCAN single point with electric field gradients (4 atoms, 648 k-points): 4 s on 4 vCPUs (AMD EPYC).", "r²SCAN single point (4 atoms, 648 k-points): 3 s on 4 vCPUs (AMD EPYC).", "Together these used 28 vCPU-seconds."]}}